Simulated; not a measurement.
{"formula": "Ca3ZnCoO6", "space_group": "C2/c", "property": "orbital make-up of the electronic states", "method": {"name": "r²SCAN+U (U = 2.3 eV on Co), with Löwdin's projections of the states", "program": "our DFT code", "known_error": "In our tests on eleven compounds of Cr to Ni, VASP's U, which acts on other orbitals than our DFT code's, gave the d states 1 to 9 points more of the valence edge, in one made the lowest empty state another band's, and moved the d states' centre up by up to 0.4 eV and the anion's p down by up to 0.6 in the five where those were compared, while another choice of orbitals often changes a share by 10 to 60% of itself."}, "notes": ["Our DFT code projects the states on free atoms' orbitals, made orthogonal by Löwdin's method, and our own script averages over energy, so counts and shares are approximate.", "A shell's centre is the mean energy of the middle 80% of its filled states, over all its element's atoms, and its marks are the means around their 10% and 90% points. Its count includes its share of the bonds, so a formally empty shell has one too.", "What a shell has below the lowest energy that is counted, as in the 2s bands of N, O and F, is left out, so its count can be short.", "In our tests against measurement (in arXiv:1505.05245 and arXiv:2007.11150), r²SCAN put the d states of Zn and Cd 1.6 to 3.2 eV too high.", "Energies are from the valence-band top, and states are counted down to −12 eV, or −17 for Zn 3d. A shell may have gaps between its marks, so its centre is a mean and needn't be a level. Weight in a distant band can pull a mark far out, and the centre too.", "The U lowers the filled states of the shell that it acts on and raises the empty ones, so these figures depend on its size.", "The shares of the highest filled and the lowest empty state are means over any states that are degenerate with them. Those within 0.3 eV can differ, since a flatter band nearby can outweigh that state.", "The rest of the states lies in shells that aren't named, such as most elements' outer s, or in no orbital, as between the atoms. Most metals' empty p shells aren't projected on, so their neighbours' counts and shares take in part of that weight.", "The empty d shell of Ca is projected on for the shares, and not for the counts.", "The d shell of Ca is wide enough to take in part of the neighbours' states, so its weight in the filled states can be too high.", "The remaining notes are on the crystal's structure and ground state.", "The crystal's structure is within 0.1 Å of space group R-3c.", "In our tests on oxides, the gap in r²SCAN with a U missed measured ones by 0.5 eV on average, and was about as often too wide as too narrow.", "r²SCAN+U can choose the wrong magnetic order, or give one to a crystal that really has none.", "With a U, an order of the d orbitals can distort a crystal far more than it really does."], "caution": "The crystal's structure or ground state is in some doubt; see the notes after the results.", "structure": {"cell": {"a": 8.734, "b": 9.015, "c": 6.344, "beta": 92.37}, "sites": [["Ca", "4e", 0, 0.1152, 0.25], ["Ca", "8f", 0.1832, 0.4322, 0.3848], ["Zn", "4e", 0, 0.7474, 0.25], ["Co", "4c", 0.25, 0.25, 0], ["O", "8f", 0.0677, 0.3517, 0.0486], ["O", "8f", 0.1301, 0.0852, 0.9197], ["O", "8f", 0.2294, 0.3152, 0.7141]], "relaxed_in": "r²SCAN+U (U = 2.3 eV on Co)", "starting_structure": "a guess, made by putting other elements into another crystal's structure, and relaxing or resizing it with learned potentials"}, "values": {"filled_shells": {"Zn 3d": {"electrons_per_atom": 9.9, "centre_eV": -4.68, "lower_mark_eV": -5.3, "upper_mark_eV": -2.6}, "Co 3d": {"electrons_per_atom": 6.9, "centre_eV": -3.53, "lower_mark_eV": -5.7, "upper_mark_eV": -0.8}, "O 2p": {"electrons_per_atom": 5.2, "centre_eV": -2.2, "lower_mark_eV": -4.7, "upper_mark_eV": -0.5}}, "shares_within_0.3_eV_of_the_valence_band_top_percent": {"O 2p": 81, "Zn 3d": 8, "Co 3d": 7, "Ca 3d": 3, "the rest": 2}, "shares_within_0.3_eV_of_the_conduction_band_bottom_percent": {"Co 3d": 77, "O 2p": 18, "Ca 3d": 2, "the rest": 2}, "shares_of_the_highest_filled_state_percent": {"O 2p": 81, "Zn 3d": 8, "Co 3d": 7, "Ca 3d": 2, "the rest": 2}, "shares_of_the_lowest_empty_state_percent": {"Co 3d": 78, "O 2p": 16, "Ca 3d": 4, "the rest": 2}}, "ground_state": {"method": "r²SCAN+U", "program": "our DFT code", "energy_above_hull_meV_per_atom": 3, "magnetic_order": "antiferromagnetic"}, "notes_on_the_results": {"notes": ["The remaining notes are on the crystal's structure and ground state.", "The crystal's relaxation began in space group R-3c with 22 atoms in the primitive cell, and didn't keep that symmetry.", "The electrons with a U may settle in several states, and this is the lowest that a search found in this cell."]}, "run_times": {"this_property": ["Our DFT code, r²SCAN+U single point with density of states, 2 runs (22 atoms, 4×4×4 k-mesh, 9×9×9 k-mesh for the density of states, spin-polarised): 2.2 to 3.2 min each on 16 vCPUs (AMD EPYC).", "Of these, the runs added for the analysis of the shells (methods run: r²SCAN+U) used 36 vCPU-minutes.", "Of these, the runs added for the analysis of the band edges (methods run: r²SCAN+U) used 51 vCPU-minutes.", "A calculation may also rest on runs that weren't added for it."]}}